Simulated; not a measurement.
{"formula": "C12H20Cl2N2O2Pd", "space_group": "P2_1", "property": "Bader charges", "method": {"name": "r²SCAN+rVV10, with Bader's analysis of the density", "program": "our DFT code", "known_error": "In our tests on over 100 crystals, our DFT code's and VASP's mean charges of an element differed by 0.01 e in the median, and by about 0.3 e at most, in perchlorates, where our DFT code's match a calculation with all the electrons."}, "notes": ["Sites are numbered by element in the order of the structure's list, and are given only where an element's atoms differ by 0.05 e or more.", "A Bader charge is not an oxidation state: in a salt it's usually smaller, and in an alloy it also counts how the atoms share the space.", "Our own script averages the atoms' charges, and gives any maximum of the density on a bond between two like atoms of a non-metal or metalloid to those atoms.", "The remaining notes are on the crystal's structure and ground state.", "In a crystal of molecules, the gap in r²SCAN+rVV10 was typically 35 to 45% narrower than by G₀W₀ in our tests."], "values": {"mean_charges_e": {"N": -1.18, "H": 0.04, "Pd": 0.78, "C": 0.35, "O": -1.1, "Cl": -0.56}, "charges_of_unlike_sites_e": {"H1": 0.02, "H2": 0.04, "H3": 0.02, "H4": 0.02, "H5": 0.01, "H6": 0.06, "H7": -0.02, "H8": 0.03, "H9": 0.06, "H10": -0.01, "H11": 0.01, "H12": 0.1, "H13": 0.01, "H14": 0.11, "H15": 0.08, "H16": 0.09, "H17": 0.06, "H18": 0.0, "H19": 0.02, "H20": 0.03, "C1": 1.43, "C2": 0.06, "C3": 0.34, "C4": -0.05, "C5": -0.03, "C6": 1.39, "C7": -0.04, "C8": 0.33, "C9": 0.35, "C10": 0.06, "C11": -0.03, "C12": 0.34}, "mean_basin_volumes_Å3": {"N": 11.8, "H": 6.6, "Pd": 19.2, "C": 8.0, "O": 15.4, "Cl": 30.8}}, "structure": {"cell": {"a": 6.201, "b": 12.662, "c": 9.881, "beta": 105.25}, "sites": [["N", "2a", 0.0354, -0.0016, 0.1156], ["N", "2a", 0.2955, 0.0325, 0.3605], ["H", "2a", 0.0112, 0.747, 0.0381], ["H", "2a", 0.0476, 0.2971, 0.2845], ["H", "2a", 0.0391, 0.1746, 0.477], ["H", "2a", 0.1449, 0.9357, 0.8836], ["H", "2a", 0.1591, 0.1774, 0.6615], ["H", "2a", 0.1823, 0.5257, 0.0823], ["H", "2a", 0.207, 0.4144, 0.2985], ["H", "2a", 0.1671, 0.29, 0.5598], ["H", "2a", 0.2161, 0.7441, 0.9439], ["H", "2a", 0.2551, 0.8255, 0.0925], ["H", "2a", 0.2792, 0.3016, 0.2128], ["H", "2a", 0.2488, 0.0112, 0.6741], ["H", "2a", 0.2415, 0.6859, 0.3535], ["H", "2a", 0.3252, 0.32, 0.9948], ["H", "2a", 0.3795, 0.9016, 0.613], ["H", "2a", 0.4516, 0.4465, 0.9845], ["H", "2a", 0.4095, 0.5297, 0.4779], ["H", "2a", 0.4137, 0.7876, 0.3159], ["H", "2a", 0.4151, 0.6628, 0.239], ["H", "2a", 0.4296, 0.211, 0.4471], ["Pd", "2a", 0.3301, 0.0766, 0.1718], ["C", "2a", 0.0301, 0.4598, 0.7811], ["C", "2a", 0.0159, 0.886, 0.9081], ["C", "2a", 0.1131, 0.4582, 1.0157], ["C", "2a", 0.1301, 0.7955, 1.0012], ["C", "2a", 0.1393, 0.3478, 0.2296], ["C", "2a", 0.1153, 0.9811, 0.3581], ["C", "2a", 0.179, 0.2042, 0.5603], ["C", "2a", 0.2961, 0.4021, 0.9623], ["C", "2a", 0.2932, 0.9767, 0.5842], ["C", "2a", 0.4048, 0.1712, 0.54], ["C", "2a", 0.4043, 0.7029, 0.335], ["C", "2a", 0.4161, 0.0527, 0.5075], ["O", "2a", 0.0817, 0.9506, 0.4784], ["O", "2a", 0.2093, 0.4004, 0.8074], ["Cl", "2a", 0.3307, 0.6552, 0.7333], ["Cl", "2a", 0.3363, 0.1207, 0.9471]], "relaxed_in": "r²SCAN+rVV10", "starting_structure": "a measured one from the Crystallography Open Database"}, "ground_state": {"method": "r²SCAN+rVV10", "program": "our DFT code", "energy_above_hull_meV_per_atom": 197, "magnetic_order": "none"}, "notes_on_the_results": {"notes": ["The basins leave out 3% of the cell, where the density is under 0.001 electrons per bohr³.", "The remaining notes are on the crystal's structure and ground state.", "Its volume ends 7% smaller than in the measured structure from which it began. The calculation leaves out thermal and zero-point expansion."]}, "run_times": {"this_property": ["Our DFT code, r²SCAN+rVV10 single point with Bader charges (78 atoms, 48 k-points): 35 s on 16 vCPUs (AMD EPYC)."]}}